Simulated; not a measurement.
{"formula": "NiMnTi2O6", "space_group": "R3", "property": "band gap and magnetic moments under pressure", "method": {"name": "r²SCAN+U (U = 2.4 eV on Ni, 1.7 eV on Mn and 1.4 eV on Ti), from cells of slightly less and more volume with the shape and atoms relaxed, at 0 K", "program": "dft", "known_error": "In our tests of r²SCAN on nine mostly stiff crystals without moments, the gap's dE/d ln V was on average 1.0 eV from the measured one and its dE/dP 7 meV per GPa, though a soft crystal's error per GPa can be many times that, and those tests say nothing of a magnet's slopes."}, "notes": ["The remaining notes are on the crystal's structure and ground state.", "In our tests on oxides, the gap in r²SCAN with a U missed measured ones by 0.5 eV on average, and was about as often too wide as too narrow.", "r²SCAN+U can choose the wrong magnetic order, or give one to a crystal that really has none."], "values": {"gap_slope_with_pressure_meV_per_GPa": -16.1, "gap_slope_with_log_volume_eV": 2.99, "least_direct_gap_slope_with_log_volume_eV": 3.02, "log_moment_slope_with_log_volume": 0.07, "hydrostatic_bulk_modulus_GPa": 186}, "structure": {"cell": {"a": 5.096, "c": 14.015}, "sites": [["Ni", "3a", 0, 0, 0], ["Mn", "3a", 0, 0, 0.2896], ["Ti", "3a", 0, 0, 0.5016], ["Ti", "3a", 0, 0, 0.7933], ["O", "9b", 0.0132, 0.3169, 0.4046], ["O", "9b", 0.0505, 0.6993, 0.562]], "relaxed_in": "r²SCAN+U (U = 2.4 eV on Ni, 1.7 eV on Mn and 1.4 eV on Ti)", "starting_structure": "a calculated one from the Alexandria database"}, "ground_state": {"method": "r²SCAN+U", "program": "dft", "energy_above_hull_meV_per_atom": 4, "band_gap_eV": 2.45, "magnetic_order": "antiferromagnetic"}, "notes_on_the_results": {"notes": ["With 2% less and more volume (steps of 0.02 in ln V), and the shape and atoms relaxed, in the same magnetic order, the pressure changes by +3.88 and −3.55 GPa, which is a bulk modulus of 186 GPa. Each 1% of volume changes a by 0.27% and c by 0.47%.", "The r²SCAN+U gap changes by −61 meV when squeezed and by +58 meV when stretched, so dE/d ln V is 2.99 eV and dE/dP is −16.1 meV per GPa.", "The least direct gap changes by −62 meV when squeezed and by +59 meV when stretched, so its dE/d ln V is 3.02 eV and its dE/dP is −16.3 meV per GPa.", "The integral of the spin density's size, which is 0.69 μB per atom, changes by −0.15% when squeezed and by +0.14% when stretched, so d ln m/d ln V is 0.07."]}, "run_times": {"this_property": ["r²SCAN+U relaxation in a fixed cell, 5 runs (20 atoms, 242 k-points, spin-polarised): from 20 s (1 step) to 39 s (5 steps) on 16 vCPUs (AMD EPYC), summing to 2.6 min.", "r²SCAN+U single point with band energies, 3 runs (20 atoms, 242 k-points, spin-polarised): from 15 s (bands at 35 k-points) to 18 s (bands at 29 k-points) on 16 vCPUs (AMD EPYC), summing to 48 s.", "Together these used 54 vCPU-minutes."]}}